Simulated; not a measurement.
{"formula": "CuVO4", "space_group": "Imma", "property": "spin–orbit splittings at the band edges", "method": {"name": "r²SCAN with spin–orbit coupling", "program": "our DFT code", "known_error": "In our tests on 11 semiconductors with no atom heavier than tellurium, r²SCAN's split-off energies were typically 5% under the measured ones (in Carrier and Wei, arXiv:cond-mat/0403409), while its gaps are usually too narrow, and its spin splittings have had only one test against measurement (Sakano et al., arXiv:1205.3005)."}, "notes": ["The bands, and so the gap, were made self-consistent with spin–orbit coupling, with no atom moved.", "The crystal has an inversion, which with time reversal keeps every level twofold, so no band's spins are split.", "Coordinates of k are in the reciprocal axes of the conventional cell."], "caution": "The crystal's structure or ground state is in some doubt; see the notes after the results.", "values": {"r²SCAN_gap_without_the_coupling_eV": 0.46, "r²SCAN_gap_with_the_coupling_eV": 0.46, "valence_top_at": "Γ", "conduction_bottom_at": "near k = (0, 0.54, 0)", "valence_spin_splitting_meV": 0, "valence_spin_splitting_coefficient_α_eV_Å": 0, "conduction_spin_splitting_meV": 0, "conduction_spin_splitting_coefficient_α_eV_Å": 0}, "structure": {"cell": {"a": 5.588, "b": 6.104, "c": 7.448}, "sites": [["Cu", "4c", 0.25, 0.25, 0.25], ["V", "4e", 0, 0.25, 0.711], ["O", "8h", 0, 0.057, 0.2327], ["O", "8i", 0.2406, 0.25, 0.5796]], "relaxed_in": "r²SCAN+rVV10", "starting_structure": "a calculated one from the Alexandria database"}, "ground_state": {"method": "r²SCAN+rVV10", "program": "our DFT code", "energy_above_hull_meV_per_atom": 83, "magnetic_order": "none"}, "repeats": [{"of": "a study of the band edges with spin–orbit coupling", "report": ["VASP calculated the crystal again in r²SCAN with spin–orbit coupling, self-consistently and with no atom moved. VASP's levels were taken at the k-points of our DFT code's edges. The bands without the coupling are our DFT code's.", "Band gap with the coupling: 0.44 eV, indirect, from Γ to a point near k = (0, 0.54, 0). Here k is in the reciprocal axes of the conventional cell.", "Without the coupling, neither edge is a threefold level that lies clear of the other bands, so no split-off energy is given.", "The crystal has an inversion, which with time reversal keeps every level twofold, so no band's spins are split."]}], "notes_on_the_results": {"notes": ["Without the coupling, neither edge is a threefold level that lies clear of the other bands, so no split-off energy is given.", "The remaining notes are on the crystal's structure and ground state.", "Learned potentials relaxed some other structures of this formula and put them higher, and DFT didn't calculate them, so one may still be lower.", "In r²SCAN+rVV10, a gap as narrow as this crystal's is often half the real one, or less."]}, "run_times": {"this_property": ["Our DFT code, r²SCAN single point, 2 runs (12 atoms): 6 s (4×4×4 k-mesh) and 10 s (288 k-points) on 4 vCPUs (AMD EPYC).", "Our DFT code, r²SCAN single point with band energies (12 atoms, 192 k-points, bands at 177 k-points): 8 s on 16 vCPUs (AMD EPYC).", "Our DFT code, r²SCAN single point with band energies, 2 runs (12 atoms, 192 k-points): 8 s (bands at 10 k-points) and 9 s (bands at 14 k-points) on 4 vCPUs (AMD EPYC).", "Our DFT code, r²SCAN+SOC single point with band energies (12 atoms, 5×5×5 k-mesh, with a search for the band edges over many further k-points): 9 s on 16 vCPUs (AMD EPYC).", "Together these used 6.7 vCPU-minutes."]}}